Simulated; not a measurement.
{"reaction": "SnF3Cl → SnF2Cl + F", "what": "Loss of F from chlorotrifluorotin as a radical, in the gas", "about": "Each species is calculated as one uncharged molecule in vacuum, in its lowest form found, whatever its form in a real solid, liquid or vapour. Molecules are chosen to fill series, and some have never been made.", "series": ["Loss of F from MF3Cl as a radical, in the gas", "Loss of X from SnClX3 as a radical, in the gas", "Loss of F from SnF3Z as a radical, in the gas", "Loss of F from SnFₙCl₄₋ₙ as a radical, in the gas"], "method": {"program": "The DFT code, in Gaussian basis sets, with all electrons and scalar relativity (X2C).", "structures": "Shapes, conformers and spins were searched with the learned potential OrbMol-v2. The lowest few of each spin were then relaxed in PBE0-D3(BJ), which also gave the harmonic vibrations. That used x2c-TZVPPall on C and H, and the energies' basis on other atoms.", "energies": "Single points on those structures, each with a search for lower electronic states, in x2c-TZVPPall (quadruple zeta from K on) with added diffuse functions, and with no counterpoise correction. Open shells are unrestricted, and so is a singlet where that lowers it. Each species has the spin that is lowest in ωB97M-V, which is the main method. ωB97M(2) is a double hybrid.", "CCSD(T)": "On restricted Hartree–Fock orbitals, in x2c-TZVPPall, plus MP2's change on going to x2c-QZVPPall with added diffuse functions. Hf to Hg instead have cc-pwCVTZ-PP and cc-pwCVQZ-PP, with core potentials. The valence is correlated, with any shells just under it, and the rest is frozen. It isn't extrapolated to a complete basis.", "thermal_terms": "An ideal gas at 1 bar, of rigid rotors with PBE0-D3(BJ)'s unscaled harmonic vibrations. The entropy of modes under about 100 cm⁻¹ is damped by Grimme's formula. Only one conformer counts, so entropies and free energies of floppy molecules are rough. All the methods share these terms, and the spin–orbit shift.", "charges_and_bond_orders": "Intrinsic charges and spin populations come from the DFT code's own form of intrinsic atomic orbitals, and bond orders are Wiberg–Mayer indices in similar orbitals.", "spin_orbit_coupling": "Its shift is that of self-consistent two-component PBE0, in a triple-zeta basis with spin–orbit core potentials on heavy atoms. A light degenerate radical has its first-order lowering instead, and a free F, Cl or Br atom has its hydride's shift plus that lowering (an atom's from the DFT code's built-in PBE atom)."}, "check_against_measurements": "On 36 measured main-group bond enthalpies (nearly all to H, halogens or alkyls, and none of them to Ga or In), ωB97M-V is off by a mean of 10 kJ/mol (3.1%), and passes the marks that were set beforehand. Its changes between like molecules are 18% off, and 40 of the 40 clear ones have the right sign. The other methods' mean errors are PBE0-D3(BJ) 4.7% on 39, r²SCAN-D4 5.4% on 39, ωB97M(2) 3.3%, CCSD(T) 3.3% on 38. Cases that the two ωB97M functionals were probably fitted to don't count for those.", "check_of_the_search": "Of 139 random reactions that were searched again, with 2.5 times the effort and other random starts, 0 of 263 species and 2 of 32 saddles came out over 4 kJ/mol lower. The largest fall in a barrier was 41 kJ/mol (13%). The reaction enthalpies moved by a mean of 0.1 kJ/mol (0.04%). That leaves out 1 whose repeat hadn't ended.", "products_less_reactants": {"enthalpy_at_298_K_kJ_per_mol": {"ωB97M-V": 446.9, "PBE0-D3(BJ)": 432.4, "r²SCAN-D4": 441.3, "ωB97M(2)": 451.4, "CCSD(T)": 452.6}, "agreement": "The 5 values agree on its sign. They span 20 kJ/mol, or 5% of ωB97M-V's.", "its_parts_kJ_per_mol": {"ωB97M-V electronic energy": 452.5, "spin–orbit shift": -1.9, "PBE0-D3(BJ) zero-point energy": -7.0, "heating to 298 K": 3.2}, "PBE0-D3(BJ)_entropy_at_298_K_J_per_mol_K": 149, "ωB97M-V_Gibbs_energy_at_1_bar_kJ_per_mol": {"298 K": 403, "500 K": 372, "700 K": 342}, "D3(BJ)_dispersion's_part_of_PBE0's_value_kJ_per_mol": 1.7}, "the_broken_bond_in_PBE0-D3(BJ)": {"ligand": "F", "distances_Å": {"Sn–F": 1.884}, "bond_order": 0.64, "relaxed_force_constant_N_per_m": 432, "ligand's_intrinsic_charge_e": -0.57, "ligand's_Bader_charge_e": -0.69, "electronic_energy_to_part_the_unrelaxed_fragments_kJ_per_mol": 445, "their_relaxation_afterwards_kJ_per_mol": {"the rest": -9, "the ligand": 0}}, "ceilings_on_the_rate": {"method": "A rough ceiling, as no path was searched: the equilibrium constant, times the rate at which the two products would rejoin if every collision of hard spheres 5 Å across did so, and at most kT/h. A barrier to rejoining, a change of spin or the need to line up makes the real rate lower, perhaps by powers of ten. It's the forward rate alone, in the high-pressure limit, so a small molecule at a reactor's pressure can be far slower, and a surface far faster. The rates aren't checked against measurements, and an error of 10 kJ/mol changes one 8-fold at 300 °C. The methods share their entropies, whose error can be tenfold too, and isn't in the spread.", "200 °C": {"log10_of_the_rate_per_s": {"ωB97M-V": -31.6, "PBE0-D3(BJ)": -30.0, "r²SCAN-D4": -30.9, "ωB97M(2)": -32.1, "CCSD(T)": -32.2}, "spread_across_methods_in_powers_of_ten": 2.2, "in_ωB97M-V": {"set_by": "the products' parting", "ΔH_kJ_per_mol": 447, "log10_of_the_prefactor_of_exp(−ΔH/RT)_per_s": 17.8}}, "300 °C": {"log10_of_the_rate_per_s": {"ωB97M-V": -23.0, "PBE0-D3(BJ)": -21.7, "r²SCAN-D4": -22.5, "ωB97M(2)": -23.4, "CCSD(T)": -23.5}, "spread_across_methods_in_powers_of_ten": 1.8, "in_ωB97M-V": {"set_by": "the products' parting", "ΔH_kJ_per_mol": 447, "log10_of_the_prefactor_of_exp(−ΔH/RT)_per_s": 17.8}}, "400 °C": {"log10_of_the_rate_per_s": {"ωB97M-V": -16.9, "PBE0-D3(BJ)": -15.8, "r²SCAN-D4": -16.5, "ωB97M(2)": -17.3, "CCSD(T)": -17.4}, "spread_across_methods_in_powers_of_ten": 1.6, "in_ωB97M-V": {"set_by": "the products' parting", "ΔH_kJ_per_mol": 447, "log10_of_the_prefactor_of_exp(−ΔH/RT)_per_s": 17.8}}}, "species": [{"species": "SnF3Cl", "name": "chlorotrifluorotin", "formula": "ClF3Sn", "spin": "singlet", "starts_relaxed": {"by the learned potential": 16, "by DFT, until clearly higher": 3}, "in_PBE0-D3(BJ)": {"bonds_to_the_centre": [{"ligand": "F", "count": 3, "distances_Å": {"Sn–F": 1.884}, "bond_order": 0.64, "relaxed_force_constant_N_per_m": 432, "ligand's_intrinsic_charge_e": -0.57}, {"ligand": "Cl", "count": 1, "distances_Å": {"Sn–Cl": 2.264}, "bond_order": 0.93, "relaxed_force_constant_N_per_m": 277, "ligand's_intrinsic_charge_e": -0.3}], "angles_degrees": {"Cl–Sn–F": [112], "F–Sn–F": [107]}, "centre's_charge_e": {"intrinsic": 2.0, "Bader": 2.56}, "dipole_moment_D": 1.53, "highest_filled_level_eV": -10.63, "orbital_gap_eV": 7.21, "zero_point_energy_kJ_per_mol": 19.1, "entropy_at_298_K_J_per_mol_K": 346, "strongest_harmonic_infrared_bands_[cm⁻¹,km/mol]": [[169, 47], [186, 49], [412, 38], [659, 54], [674, 174]], "atoms_Å": "Sn 0.000 0.000 0.000; F 1.418 -1.009 -0.720; F 0.623 1.767 0.197; F -0.335 -0.667 1.730; Cl -1.846 -0.096 -1.307"}}, {"species": "SnF2Cl", "name": "chlorodifluorotin", "formula": "ClF2Sn", "spin": "doublet", "⟨S²⟩_in_ωB97M-V": 0.755, "starts_relaxed": {"by the learned potential": 16, "by DFT, until clearly higher": 3}, "in_PBE0-D3(BJ)": {"bonds_to_the_centre": [{"ligand": "F", "count": 2, "distances_Å": {"Sn–F": 1.913}, "bond_order": 0.66, "relaxed_force_constant_N_per_m": 365, "ligand's_intrinsic_charge_e": -0.57}, {"ligand": "Cl", "count": 1, "distances_Å": {"Sn–Cl": 2.324}, "bond_order": 0.94, "relaxed_force_constant_N_per_m": 208, "ligand's_intrinsic_charge_e": -0.32}], "angles_degrees": {"Cl–Sn–F": [108], "F–Sn–F": [103]}, "centre's_charge_e": {"intrinsic": 1.46, "Bader": 1.9}, "centre's_intrinsic_spin_population": 0.65, "dipole_moment_D": 2.79, "highest_filled_level_eV": -8.33, "orbital_gap_eV": 2.99, "zero_point_energy_kJ_per_mol": 12.1, "entropy_at_298_K_J_per_mol_K": 336, "strongest_harmonic_infrared_bands_[cm⁻¹,km/mol]": [[115, 3], [143, 15], [169, 18], [362, 44], [617, 169]], "atoms_Å": "Sn 0.000 0.000 0.000; F 1.479 -0.945 -0.761; F 0.658 1.788 0.163; Cl -0.342 -0.825 2.145"}}, {"species": "F", "name": "fluorine atom", "formula": "F", "smiles": "[F]", "spin": "doublet", "⟨S²⟩_in_ωB97M-V": 0.752}], "run_times": ["search over shapes, conformers and spins, with the learned potential OrbMol-v2, 2 runs (4 to 5 atoms): 14 to 19 s each on 4 vCPUs (AMD EPYC).", "PBE0-D3(BJ) relaxations and vibrations, in the DFT code, 3 runs (1 to 5 atoms): 4 to 192 s each on 4 vCPUs (AMD EPYC).", "single points in four functionals, with PBE0's charges and bond orders, in the DFT code, 3 runs (1 to 5 atoms): 3 to 53 s each on 4 vCPUs (AMD EPYC).", "PBE0 single points without and with spin–orbit coupling, in the DFT code, 3 runs (2 to 5 atoms): 3 to 29 s each on 4 vCPUs (AMD EPYC).", "CCSD(T) in a triple-zeta basis, and MP2 in a quadruple-zeta one, in the DFT code, 2 runs (4 to 5 atoms): 33 to 38 s each on 8 vCPUs (AMD EPYC).", "CCSD(T) in a triple-zeta basis, and MP2 in a quadruple-zeta one, in the DFT code (1 atoms): 4 s on 4 vCPUs (AMD EPYC).", "PBE0-D3(BJ) single points of the two unrelaxed fragments, in the DFT code (4 atoms): 9 s on 4 vCPUs (AMD EPYC)."]}